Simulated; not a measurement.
{"formula": "PbH4Se", "space_group": "Cmcm", "property": "effective masses", "method": {"name": "r²SCAN+rVV10 without spin–orbit coupling or phonons, as the bare bands' conductivity masses, averaged over each edge's carriers at 300 K", "program": "The DFT code and BoltzTraP2 26.3.1", "known_error": "Without spin–orbit coupling, masses in compounds of Tl, Pb, Bi, Po or At can be far off, and in our tests on two lead chalcogenides were about four times the measured ones or more."}, "notes": ["The layers lie in the ac plane.", "A carrier's mass is the harmonic mean over directions.", "The distance to the next band is the least at one k-point, among the states within 0.1 eV of the edge.", "Spin–orbit coupling on its heavy atoms can change the masses markedly.", "Coordinates of k are in the reciprocal axes of the conventional cell.", "The remaining notes are on the crystal's structure and ground state.", "The gap in r²SCAN+rVV10 is typically 20 to 30% too narrow, by our tests.", "With spin–orbit coupling a gap in r²SCAN+rVV10 is usually too narrow, so it needn't be nearer the real one than the gap without."], "structure": {"cell": {"a": 6.153, "b": 15.952, "c": 4.177}, "sites": [["Pb", "4c", 0, 0.1833, 0.25], ["H", "8g", 0.204, 0.426, 0.25], ["H", "8g", 0.2132, 0.9602, 0.25], ["Se", "4c", 0, 0.6991, 0.25]], "relaxed_in": "r²SCAN+rVV10", "starting_structure": "a calculated one from the Alexandria database"}, "values": {"electron_mass_mₑ": 0.33, "electron_masses_by_direction_mₑ": {"along a": 0.13, "along c": 0.98, "along b": 9.8}, "electron_mass_within_layers_mₑ": 0.22, "electron_density_of_states_mass_mₑ": 3.1, "effective_density_of_conduction_states_at_300_K_per_cm3": 1.4e+20, "conduction_bottom_at": "near k = (0.52, 0.03, 0.45)", "distance_to_the_next_conduction_band_eV": 0.0, "hole_mass_mₑ": 1.3, "hole_masses_by_direction_mₑ": {"along c": 0.92, "along a": 1.1, "along b": 3.5}, "hole_mass_within_layers_mₑ": 1.0, "hole_density_of_states_mass_mₑ": 2.4, "effective_density_of_valence_states_at_300_K_per_cm3": 9.4e+19, "valence_top_at": "near k = (0, 0, 0.14)", "distance_to_the_next_valence_band_eV": 0.5}, "ground_state": {"method": "r²SCAN+rVV10", "program": "dft", "energy_above_hull_meV_per_atom": 65, "magnetic_order": "none"}, "run_times": {"this_property": ["r²SCAN+rVV10 single point with band energies, 6 runs (12 atoms, 48 k-points): from 5 s (bands at 56 k-points) to 11 s (bands at 320 k-points) on 16 vCPUs (Intel Xeon), summing to 52 s.", "r²SCAN+rVV10 single point with band energies (12 atoms, 48 k-points, bands at 2 k-points): 11 s on 4 vCPUs (Intel Xeon).", "BoltzTraP2, band interpolation and Boltzmann transport (12 atoms, 4 bands, 807 irreducible k-points): 23 s on 4 vCPUs (AMD EPYC).", "Together these used 16 vCPU-minutes."]}}